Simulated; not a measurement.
{"formula": "La2IrAgZn", "space_group": "P2_1/m", "property": "orbital make-up of the electronic states", "method": {"name": "r²SCAN, with Löwdin's projections of the states", "program": "our DFT code", "known_error": "In our tests on 61 crystals, our DFT code and VASP agreed within 0.05 eV on a centre and 1 point on a share nine times in ten, but another choice of orbitals often changes a share by 10 to 60% of itself, and typically moves a centre by 0.1 eV, or by 0.3 for an early metal's d and 0.7 for a metal's p."}, "notes": ["Our DFT code projects the states on free atoms' orbitals, made orthogonal by Löwdin's method, and our own script averages over energy, so counts and shares are approximate.", "A shell's centre is the mean energy of the middle 80% of its filled states, over all its element's atoms, and its marks are the means around their 10% and 90% points. Its count includes its share of the bonds, so a formally empty shell has one too.", "In our tests against measurement (in arXiv:1505.05245 and arXiv:2007.11150), r²SCAN put the d states of Zn and Cd 1.6 to 3.2 eV too high.", "Energies are from the Fermi level, and states are counted down to −12 eV, or −17 for La 5d and Zn 3d. A shell may have gaps between its marks, so its centre is a mean and needn't be a level. Weight in a distant band can pull a mark far out, and the centre too.", "Densities of states are of both spins, and are converged to about 5%, except beside narrow peaks and in dips. Those at the Fermi level are averaged over about 0.1 eV, so beside a steep edge they take in its tail.", "The rest of the states lies in shells that aren't named, such as most elements' outer s, or in no orbital, as between the atoms. Most metals' empty p shells aren't projected on, so their neighbours' counts and shares take in part of that weight.", "The d shell of La is wide enough to take in part of the neighbours' states, so its weight in the filled states and at the Fermi level can be too high.", "The f shell of La is empty in the free atom, so its count is mixed in from other states, and its weight in the filled states and at the Fermi level depends much on the projection.", "These states are calculated without spin–orbit coupling, which would split Ir 5d."], "values": {"filled_shells": {"La 5d": {"electrons_per_atom": 2.3, "centre_eV": -2.3, "lower_mark_eV": -4.8, "upper_mark_eV": -0.3}, "La 4f": {"electrons_per_atom": 0.2, "centre_eV": -2.01, "lower_mark_eV": -4.1, "upper_mark_eV": -0.3}, "Ir 5d": {"electrons_per_atom": 8.0, "centre_eV": -2.72, "lower_mark_eV": -3.9, "upper_mark_eV": -1.6}, "Ag 4d": {"electrons_per_atom": 9.8, "centre_eV": -5.16, "lower_mark_eV": -5.6, "upper_mark_eV": -4.7}, "Zn 3d": {"electrons_per_atom": 10.0, "centre_eV": -7.36, "lower_mark_eV": -7.5, "upper_mark_eV": -7.1}}, "states_at_the_fermi_level_per_eV_per_atom": 0.59, "mean_states_per_eV_per_atom_in_ranges_from_the_fermi_level": {"−1.5 to 0 eV": 0.49, "−0.3 to 0 eV": 0.52, "0 to 0.3 eV": 0.75, "0 to 1.5 eV": 0.86}, "shares_at_the_fermi_level_percent": {"La 5d": 57, "Ir 5d": 7, "La 4f": 6, "Ag 4d": 1, "the rest": 29}, "states_at_the_fermi_level_per_eV_per_atom_of_its_element": {"La 5d": 0.84, "La 4f": 0.083, "Ir 5d": 0.21, "Ag 4d": 0.038, "Zn 3d": 0.007}}, "structure": {"cell": {"a": 7.728, "b": 4.34, "c": 7.829, "beta": 109.48}, "sites": [["La", "2e", 0.1309, 0.25, 0.3507], ["La", "2e", 0.2767, 0.25, 0.9573], ["Ir", "2e", 0.8697, 0.25, 0.8926], ["Ag", "2e", 0.6592, 0.25, 0.3405], ["Zn", "2e", 0.5487, 0.25, 0.661]], "relaxed_in": "r²SCAN", "starting_structure": "a calculated one from the Alexandria database"}, "ground_state": {"method": "r²SCAN", "program": "our DFT code", "energy_above_hull_meV_per_atom": 35, "magnetic_order": "none"}, "notes_on_the_results": {"notes": ["Within 1.5 eV of the Fermi level the density of states, per eV and atom and averaged over about 0.1 eV, is highest (1.04) at +1.45 eV. Within 1.5 eV of the Fermi level it is lowest (0.33) at −1.05 eV."]}, "run_times": {"this_property": ["Our DFT code, r²SCAN single point with density of states (10 atoms, 200 k-points, 1,215-point k-mesh for the density of states): 44 s on 16 vCPUs (AMD EPYC)."]}}